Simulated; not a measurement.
{"material": "amorphous SiO₂/largely crystalline HfO₂ with an oxide layer of 50% Tb and 50% Zr", "family": "dipole layers between amorphous silica and largely crystalline hafnia", "design": {"dopant": "Zr", "codopant": "Tb", "share": 50}, "added_cations_1e14_per_cm2": {"Tb": 3.63, "Zr": 3.63}, "method": "Learned potentials made this structure. NEP89 quenched the two films, and PET-MAD relaxed them, and then, with every mass set to 25 u, melted the middle of the stack at 5000 K, held it at 3200 K for 4.5 ps, cooled it to 1400 K in 9 ps and then to 100 K, and relaxed it. r²SCAN in our DFT code at 500 eV (PAW, Γ point, dipole correction) then relaxed it for up to 12 steps, towards 0.12 eV/Å. Atoms tagged 0 stayed where the potentials put them, and those tagged 2 moved as one body. The undoped stacks' and crystalline oxides' values were calculated beforehand in our DFT code, with the same PAW files. A threshold shift is the vacuum step of a blank, which is the same stack with a layer of HfO₂, less this stack's. The learned potential is poor for open 4f shells, so it melted Y in place of Tb, and only the DFT relaxation tells the two apart. There Tb is trivalent, with its 4f electrons held in the core, so their levels are left out of the gap.", "check_against_measurements": "This method missed its check: for six elements, differences between mean shifts were 0.32 V off, where 0.25 was allowed and predicting no change gives 0.44. That supports a large change's direction, and not its size. The other quantities are unchecked. No measured shift was compared for Tb. No measured shift was compared for Zr.", "limits": "There is no silicon channel, gate metal or fixed charge, and the layer was put at the interface by hand. The potentials have no explicit long-range electrostatics. PET-MAD's energies favour large dipoles more than r²SCAN's do, so it probably exaggerates differences between layers. The slab's free faces can set its gap. The melt's height is fixed by an assumed volume for each oxide, which the added thickness mostly repeats.", "note": "This is one small glass. Its step scatters from glass to glass by 0.6 to 1.2 V, depending on the layer, so only the mean of many is a prediction. A state's shares are as our DFT code divides it among the atoms, and another division would give other shares.", "caution": "Some of these results are doubtful; see the notes after them.", "zero_of_the_shifts": "The blank only adds HfO₂ to HfO₂, which should shift nothing, yet its vacuum step lies 0.26 ± 0.05 V from that of the stack with no layer, for an unknown cause. So the zero of these shifts is unsure by about that much, and those from the blank were mostly more negative than the measured ones.", "threshold_shift_of_all_cells_V": {"mean": -0.348, "standard_error": 0.06, "cells": 125, "mean_from_the_stack_with_no_layer": -0.085}, "r2SCAN": {"vacuum_step_hafnia_less_silica_eV": -0.644, "slab_gap_eV": 4.3, "highest_filled_state_shares": {"O": 0.94, "Si": 0.0, "Hf": 0.06, "Tb": 0.0, "Zr": 0.0}, "lowest_empty_state_shares": {"O": 0.36, "Si": 0.01, "Hf": 0.11, "Tb": 0.09, "Zr": 0.43}, "threshold_shift_V": -1.045, "largest_force_left_eV_per_angstrom": 0.066, "dopants": {"Tb": {"effective_coordination_number": 5.44, "oxygen_bond_angstrom": 2.277, "share_of_its_oxygens_on_Si": 0.37, "share_of_its_oxygens_on_Hf": 0.53}, "Zr": {"effective_coordination_number": 5.25, "oxygen_bond_angstrom": 2.078, "share_of_its_oxygens_on_Si": 0.28, "share_of_its_oxygens_on_Hf": 0.61}}, "Si_O_Si_bridges": 44, "oxygens_on_one_Si": 8, "O_O_bonds": 0}, "structure_from_the_learned_potentials": {"cell_angstrom": [10.5, 10.5, 29.0], "elements": "O O O O O O O O O Si O O Si Si O Si Si Si O O O O O O O Si O O O O O Si O O O O O O O O O O Si Si Si O Si O O O Si O O O Si Si O O Si Si Si O Si O Si Si O O Si O Si Si O Hf O O O O O O O Hf Hf O O O Hf Hf O Hf O O O Hf Hf O Hf O O O Hf O O O O O O Hf O O O O Hf O O Hf O Hf Hf O O O O Hf O Hf O O O O O Hf O Hf Hf O Hf Hf O Hf O Hf O O Tb O O O O O O Tb O O Tb O Tb O Zr Zr O Zr O Zr O O", "tags": "1001000100101011101011011101100011011110001100100000001011101111101100002221211212211121211222111111121212112122211111221221121112222212212221221111111111111111111111", "positions_angstrom": [[2.942, 2.553, 10.142], [7.977, 2.748, 6.848], [0.426, 9.484, 7.431], [7.763, 7.572, 14.456], [2.584, 2.646, 5.721], [4.185, 0.449, 6.182], [9.515, 9.741, 5.244], [1.731, 6.014, 9.874], [2.039, 4.202, 7.747], [7.746, 1.691, 8.044], [9.332, 8.753, 12.407], [6.371, 1.012, 7.587], [2.232, 1.218, 9.482], [0.568, 9.525, 5.804], [1.537, 6.752, 14.668], [5.341, 5.115, 9.681], [1.855, 6.048, 11.485], [9.56, 9.828, 8.218], [4.675, 8.481, 10.406], [1.297, 8.131, 5.307], [8.678, 5.72, 10.243], [5.566, 0.476, 10.209], [8.597, 4.931, 5.607], [7.387, 8.242, 10.571], [7.504, 2.154, 9.572], [2.832, 3.155, 11.649], [0.085, 3.268, 6.219], [9.824, 3.396, 11.163], [5.773, 6.256, 10.726], [8.351, 9.051, 7.463], [9.152, 0.88, 8.049], [5.559, 10.349, 6.84], [4.045, 2.687, 12.658], [2.783, 4.768, 11.833], [2.138, 6.81, 7.483], [0.751, 1.264, 10.196], [9.636, 9.296, 9.745], [6.603, 2.162, 12.028], [1.509, 2.581, 12.333], [9.245, 4.48, 8.191], [2.243, 1.184, 7.873], [7.773, 6.522, 7.558], [9.432, 4.945, 11.461], [2.294, 7.967, 13.853], [9.147, 3.828, 6.683], [1.614, 5.299, 5.424], [5.521, 3.33, 12.223], [8.038, 7.598, 5.221], [1.598, 0.23, 5.471], [6.657, 4.666, 8.818], [1.607, 3.85, 6.229], [4.051, 5.562, 8.741], [10.165, 6.702, 6.587], [6.602, 9.758, 5.7], [6.89, 1.219, 10.744], [1.216, 6.734, 6.148], [9.281, 2.248, 19.468], [5.798, 8.17, 12.679], [4.625, 9.82, 9.555], [2.69, 1.112, 6.304], [5.932, 7.796, 11.144], [0.283, 5.821, 11.935], [8.627, 9.19, 11.026], [3.116, 10.39, 9.775], [0.191, 2.042, 11.552], [8.066, 5.465, 8.738], [5.133, 3.89, 10.747], [9.993, 1.097, 12.62], [8.619, 6.443, 6.185], [5.19, 9.317, 8.072], [2.451, 5.576, 8.495], [8.099, 9.102, 5.851], [5.478, 3.78, 21.961], [4.008, 7.281, 23.349], [2.713, 2.034, 23.724], [4.387, 4.032, 18.727], [5.155, 9.03, 23.774], [6.834, 5.545, 20.217], [9.377, 5.386, 19.605], [8.008, 3.782, 21.771], [6.643, 5.628, 16.005], [6.595, 5.53, 22.252], [1.344, 2.034, 22.249], [1.549, 1.892, 20.162], [7.231, 0.917, 17.767], [1.486, 9.022, 20.073], [1.345, 9.032, 22.246], [2.68, 7.408, 19.604], [10.406, 2.03, 23.775], [8.155, 3.852, 19.693], [6.893, 6.979, 18.176], [2.714, 9.035, 23.721], [2.712, 5.536, 23.722], [4.008, 0.28, 23.351], [5.442, 5.402, 17.676], [6.168, 8.623, 16.437], [2.608, 3.556, 19.629], [4.018, 9.034, 19.853], [5.427, 0.284, 14.872], [1.704, 7.536, 17.773], [5.518, 2.216, 18.455], [2.758, 7.282, 21.764], [7.008, 9.063, 19.922], [5.153, 5.53, 23.774], [7.882, 10.316, 14.561], [7.962, 5.533, 23.728], [6.72, 2.048, 20.129], [1.27, 2.169, 16.422], [0.228, 3.783, 21.962], [9.685, 10.03, 18.82], [0.229, 7.283, 21.961], [10.406, 9.032, 23.774], [9.259, 7.282, 23.354], [1.65, 3.75, 15.281], [2.91, 1.561, 15.576], [6.286, 8.957, 14.406], [9.353, 7.562, 18.073], [6.976, 1.271, 15.791], [4.007, 3.78, 23.352], [8.008, 0.282, 21.77], [9.806, 8.631, 15.769], [7.964, 2.034, 23.729], [8.01, 7.281, 21.77], [2.782, 0.211, 19.568], [1.99, 5.524, 20.03], [6.596, 2.032, 22.254], [5.405, 2.498, 16.379], [7.99, 2.805, 15.094], [1.142, 9.14, 13.827], [2.758, 0.282, 21.765], [5.48, 0.282, 21.962], [9.261, 0.281, 23.353], [0.229, 0.282, 21.958], [1.343, 5.534, 22.248], [5.566, 8.738, 18.531], [5.155, 2.031, 23.779], [6.596, 9.032, 22.251], [8.271, 0.598, 19.568], [5.482, 7.281, 21.961], [9.258, 3.781, 23.356], [7.964, 9.034, 23.727], [8.241, 6.975, 19.714], [2.756, 3.782, 21.767], [10.405, 5.532, 23.776], [3.661, 10.167, 16.055], [4.389, 7.002, 18.476], [10.375, 0.954, 15.684], [5.854, 4.204, 13.532], [7.963, 0.152, 11.23], [3.644, 8.508, 14.556], [2.398, 7.334, 12.294], [1.753, 5.548, 16.539], [6.873, 3.863, 18.144], [4.686, 0.055, 17.968], [3.932, 3.428, 14.981], [1.862, 0.081, 17.649], [9.897, 7.067, 13.822], [1.564, 3.56, 17.892], [9.922, 10.302, 14.134], [8.087, 7.242, 16.45], [8.608, 5.182, 12.834], [0.265, 9.025, 17.566], [3.946, 1.859, 19.66], [7.691, 4.649, 14.625], [3.899, 5.178, 16.313], [9.266, 5.734, 15.554]]}, "structure_after_r2SCAN": {"cell_angstrom": [10.5, 10.5, 29.0], "elements": "O O O O O O O O O Si O O Si Si O Si Si Si O O O O O O O Si O O O O O Si O O O O O O O O O O Si Si Si O Si O O O Si O O O Si Si O O Si Si Si O Si O Si Si O O Si O Si Si O Hf O O O O O O O Hf Hf O O O Hf Hf O Hf O O O Hf Hf O Hf O O O Hf O O O O O O Hf O O O O Hf O O Hf O Hf Hf O O O O Hf O Hf O O O O O Hf O Hf Hf O Hf Hf O Hf O Hf O O Tb O O O O O O Tb O O Tb O Tb O Zr Zr O Zr O Zr O O", "tags": "1001000100101011101011011101100011011110001100100000001011101111101100002221211212211121211222111111121212112122211111221221121112222212212221221111111111111111111111", "positions_angstrom": [[2.854, 2.487, 10.09], [7.977, 2.748, 6.848], [0.426, 9.484, 7.431], [7.527, 7.296, 14.362], [2.584, 2.646, 5.721], [4.185, 0.449, 6.182], [9.515, 9.741, 5.244], [1.681, 5.932, 9.859], [2.039, 4.202, 7.747], [7.746, 1.691, 8.044], [9.228, 8.583, 12.344], [6.371, 1.012, 7.587], [2.176, 1.131, 9.469], [0.568, 9.525, 5.804], [1.374, 6.56, 14.579], [5.32, 5.052, 9.673], [1.76, 5.918, 11.469], [9.56, 9.828, 8.218], [4.602, 8.332, 10.26], [1.297, 8.131, 5.307], [8.659, 5.656, 10.25], [5.488, 0.393, 10.216], [8.597, 4.931, 5.607], [7.334, 8.13, 10.42], [7.461, 2.093, 9.581], [2.731, 3.046, 11.6], [0.085, 3.268, 6.219], [9.738, 3.235, 11.087], [5.727, 6.139, 10.78], [8.351, 9.051, 7.463], [9.152, 0.88, 8.049], [5.559, 10.349, 6.84], [3.96, 2.517, 12.542], [2.716, 4.654, 11.823], [2.138, 6.81, 7.483], [0.691, 1.134, 10.157], [9.616, 9.234, 9.722], [6.534, 2.056, 12.007], [1.416, 2.464, 12.286], [9.245, 4.48, 8.191], [2.243, 1.184, 7.873], [7.773, 6.522, 7.558], [9.358, 4.775, 11.431], [2.16, 7.786, 13.82], [9.147, 3.828, 6.683], [1.614, 5.299, 5.424], [5.423, 3.207, 12.143], [8.038, 7.598, 5.221], [1.598, 0.23, 5.471], [6.657, 4.666, 8.818], [1.607, 3.85, 6.229], [4.051, 5.562, 8.741], [10.165, 6.702, 6.587], [6.602, 9.758, 5.7], [6.834, 1.12, 10.721], [1.216, 6.734, 6.148], [8.978, 1.931, 19.38], [5.74, 8.209, 12.509], [4.562, 9.746, 9.538], [2.69, 1.112, 6.304], [5.879, 7.714, 11.025], [0.209, 5.623, 11.914], [8.559, 9.066, 10.958], [3.051, 10.299, 9.755], [0.105, 1.891, 11.516], [8.066, 5.465, 8.738], [5.083, 3.773, 10.659], [9.92, 0.922, 12.567], [8.619, 6.443, 6.185], [5.19, 9.317, 8.072], [2.451, 5.576, 8.495], [8.099, 9.102, 5.851], [5.151, 3.455, 21.82], [3.682, 6.955, 23.207], [2.386, 1.708, 23.582], [4.104, 3.717, 18.597], [4.828, 8.705, 23.633], [6.517, 5.224, 20.066], [9.075, 5.074, 19.473], [7.681, 3.456, 21.63], [6.432, 5.359, 15.935], [6.268, 5.205, 22.111], [1.017, 1.708, 22.107], [1.245, 1.583, 20.013], [6.956, 0.632, 17.643], [1.169, 8.706, 19.913], [1.018, 8.707, 22.105], [2.405, 7.101, 19.475], [10.079, 1.705, 23.634], [7.862, 3.533, 19.565], [6.612, 6.685, 18.075], [2.387, 8.71, 23.58], [2.385, 5.211, 23.581], [3.681, -0.045, 23.21], [5.203, 5.094, 17.59], [5.99, 8.369, 16.371], [2.324, 3.247, 19.499], [3.714, 8.744, 19.718], [5.206, 0.048, 14.784], [1.451, 7.259, 17.65], [5.22, 1.902, 18.324], [2.431, 6.957, 21.623], [6.702, 8.756, 19.804], [4.826, 5.204, 23.633], [7.675, 10.086, 14.474], [7.636, 5.208, 23.586], [6.404, 1.732, 19.995], [1.008, 1.948, 16.259], [-0.099, 3.458, 21.821], [9.391, 9.77, 18.678], [-0.098, 6.957, 21.82], [10.08, 8.707, 23.633], [8.932, 6.956, 23.213], [1.38, 3.522, 15.126], [2.641, 1.332, 15.414], [6.074, 8.738, 14.342], [9.078, 7.3, 17.982], [6.755, 1.035, 15.686], [3.68, 3.454, 23.211], [7.682, -0.043, 21.628], [9.593, 8.392, 15.65], [7.638, 1.709, 23.588], [7.683, 6.956, 21.628], [2.462, -0.083, 19.437], [1.704, 5.214, 19.875], [6.269, 1.707, 22.113], [5.142, 2.228, 16.25], [7.755, 2.583, 14.995], [1.092, 9.035, 13.902], [2.431, -0.043, 21.624], [5.153, -0.043, 21.82], [8.934, -0.045, 23.211], [-0.097, -0.043, 21.816], [1.017, 5.208, 22.107], [5.276, 8.436, 18.414], [4.828, 1.706, 23.637], [6.269, 8.706, 22.11], [7.967, 0.289, 19.45], [5.155, 6.956, 21.819], [8.931, 3.456, 23.214], [7.637, 8.709, 23.585], [7.948, 6.658, 19.596], [2.429, 3.457, 21.626], [10.079, 5.207, 23.635], [3.379, 9.928, 15.914], [4.114, 6.69, 18.368], [10.06, 0.779, 15.585], [5.688, 4.097, 13.445], [7.888, 0.024, 11.173], [3.578, 8.21, 14.472], [2.257, 7.234, 12.242], [1.509, 5.289, 16.447], [6.602, 3.536, 18.01], [4.414, -0.242, 17.83], [3.707, 3.192, 14.862], [1.58, -0.194, 17.502], [9.712, 6.842, 13.789], [1.317, 3.284, 17.745], [9.73, 10.083, 14.068], [7.816, 6.992, 16.367], [8.501, 4.969, 12.781], [0.012, 8.743, 17.486], [3.642, 1.545, 19.521], [7.511, 4.43, 14.55], [3.661, 4.908, 16.215], [9.073, 5.501, 15.494]]}, "notes_on_the_results": {"known_limit": "Where our DFT code holds a lanthanide's 4f shell in the core, it uses pslibrary's PAW files with an added f projector. That projector was set by agreement with VASP, so a repeat in VASP isn't wholly independent. "}, "run_times": ["melt and quench of 2 cells with the learned potential PET-MAD, 64 runs (166 atoms): 2,493 to 5,575 s each on 4 vCPUs (AMD EPYC, Intel Xeon).", "r²SCAN relaxation in our DFT code, 127 runs (166 atoms): 112 to 939 s each on 16 vCPUs (AMD EPYC, Intel Xeon).", "HSE06 single point in our DFT code, 4 runs (166 atoms): 434 to 899 s each on 16 vCPUs (AMD EPYC, Intel Xeon)."]}